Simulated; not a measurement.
{"formula": "GaAl3P4", "space_group": "P-43m", "property": "a dopant's or impurity's charge states, levels and formation energy", "of": {"defect": "interstitial Co"}, "series": ["Guests between the atoms in GaAl3P4 (P-43m)", "Co between the atoms in different crystals"], "results": {"r²SCAN": {"method": {"name": "r²SCAN supercell at one k-point, searched from several starting structures in PBEsol, corrected for its size, and set against HSE06's band edges, with the energies of the states that are stable or nearly so from a larger supercell of 96 atoms", "program": "VASP 6.6.1 for the supercells and the alignment of the band edges, and our DFT code for the host's permittivities, gap in HSE06 and competing phases, with our own scripts for the search, the relaxations and the size correction", "known_error": "As it's run here, against 10 measured levels of interstitials (all in Si or Ge), this method was 0.08 eV off on average, or 7% of the gap (18% at worst), where guessing mid-gap is 27% off. Any that it didn't find in the gap (2) count as at its edge. That passed our mark. The tests of the method as it's run here weren't blind: the calculation, and our rules for which values count, were refined after results on those cases had been seen, though nothing was fitted to them. Formation energies were checked only for 8 interstitial 3d metals in Si, and were 0.43 eV (16%) from measured ones on average, and mostly too low.", "formation_energies": "They are VASP's, all lowered by 0.02 eV, which is our DFT code's difference from it on single points at a charge of +1, each with its own elements. That is because VASP's PAW files here are lighter."}, "values": {"host_band_gap_in_HSE06_eV": 2.31, "stable_charges": [1, 0, -1], "transition_levels": [{"charges": "+1/0", "above_valence_band_eV": 1.7, "below_conduction_band_eV": 0.61}, {"charges": "0/-1", "above_valence_band_eV": 2.01, "below_conduction_band_eV": 0.3}], "formation_energy_with_fermi_level_at_valence_band_top_eV": {"+3": 1.34, "+2": 0.74, "+1": 0.67, "0": 2.36, "-1": 4.37}, "formation_energy_with_fermi_level_in_mid_gap_eV": 1.82, "growth_for_these_energies": {"favours_the_defect": "most", "chemical_potentials_from_elements_at_0_K_eV": {"Co": -0.34}, "in_equilibrium_with": ["solid Co₂P (structure by analogy)", "solid CoAl from the Materials Project", "solid AlP from the Materials Project"]}, "unpaired_electrons": {"+1": 2, "0": 1, "-1": 0}, "capture_of_a_carrier": {"charge_before": 0, "captures": "hole", "zero_phonon_line_eV": 1.69, "relaxation_energy_eV": 0.34, "mean_phonon_energy_meV": null, "huang_rhys_factor": null, "classical_barrier_to_nonradiative_capture_eV": null, "emission_peak_if_radiative_eV": 1.36, "emission_width_at_300_K_eV": null}}, "bader_charges": {"method": "Bader's partition of r²SCAN's density in our DFT code, on VASP's structures and spins, in units of e. They are usually much smaller than formal charges.", "by_the_cell's_charge": {"+1": {"guest": 0.26, "nearest_neighbours": [{"element": "Ga", "count": 1, "mean_charge": 0.88, "in_the_perfect_crystal": 0.92}, {"element": "Al", "count": 3, "mean_charge": 2.22, "in_the_perfect_crystal": 2.21}, {"element": "P", "count": 6, "mean_charge": -1.83, "in_the_perfect_crystal": -1.89}]}, "0": {"guest": 0.07, "nearest_neighbours": [{"element": "Al", "count": 6, "mean_charge": 2.22, "in_the_perfect_crystal": 2.21}, {"element": "P", "count": 4, "mean_charge": -1.94, "in_the_perfect_crystal": -1.89}]}, "−1": {"guest": -0.19, "nearest_neighbours": [{"element": "Al", "count": 6, "mean_charge": 2.21, "in_the_perfect_crystal": 2.21}, {"element": "P", "count": 4, "mean_charge": -2.0, "in_the_perfect_crystal": -1.89}]}}}, "second_code": {"method": "Our DFT code repeated the stable states in r²SCAN as single points on VASP's structures and spins, with its own PAW files and its own energies of the elements. It then searched each for a lower electronic state, with the spin free and the atoms held. The structures, the band edges, any change in a larger supercell and any hydrogen-like estimate are taken from the first calculation, so those aren't checked.", "levels_above_valence_band": {"(+1/0)": {"VASP_eV": 1.7, "dft_eV": 1.72, "difference_as_percent_of_the_gap": 1.0}, "(0/−1)": {"VASP_eV": 2.01, "dft_eV": 2.04, "difference_as_percent_of_the_gap": 1.5}}, "formation_energy_from_the_elements_in_mid_gap": {"VASP_eV": 1.5, "dft_eV": 1.48, "difference_as_percent": -1.4}, "search_by_charge": {"+1": "It found no state more than 0.05 eV lower.", "0": "It found no state more than 0.05 eV lower.", "−1": "It found no state more than 0.05 eV lower."}}, "g0w0": {"method": "Our DFT code ran G₀W₀ from r²SCAN, without spin–orbit coupling, on the host's own cell, with a k-mesh of 3×3×3, and on the defect's closed shells, with the supercell's 48 sites and one k-point. A closed shell's quasiparticle gives the level with the atoms held, and our own code corrects that for the cell's size, taking its charge as a point. VASP's energy of the relaxation that follows is added where an electron leaves, and subtracted where one arrives. A level that takes several electrons at once is the mean of its steps. These levels weren't converged in the cell's size or checked against measurements, and a d or f level can depend strongly on the functional from which G₀W₀ starts.", "host's_gap_eV": 2.62, "levels": {"(0/−1)": {"r²SCAN's_level_as_percent_of_HSE06's_gap": 87, "G₀W₀'s_level_above_its_valence_band_eV": 2.32, "as_percent_of_its_gap": 89, "steps": [{"from_charge": -1, "to_charge": 0, "G₀W₀'s_level_with_the_atoms_held_eV": 2.15, "r²SCAN's_relaxation_energy_eV": 0.14, "change_in_a_larger_supercell_eV": 0.04}]}}}}, "HSE06": {"method": {"name": "HSE06 supercell at one k-point, with the atoms relaxed from where r²SCAN left them after a search in PBEsol, and corrected for its size, with r²SCAN's changes of energy in a larger supercell of 96 atoms", "program": "Our DFT code, after the semilocal runs in VASP 6.6.1, with our own scripts for the search, the relaxations and the size correction", "known_error": "As it's run here, against 9 measured levels of interstitials (all in Si or Ge), this method was 0.13 eV off on average, or 12% of the gap (28% at worst), where guessing mid-gap is 26% off. Any that it didn't find in the gap (2) count as at its edge. That missed our pass mark, since it lacked over a fifth of the levels. It gave no value for 1 more. The tests of the method as it's run here weren't blind: the calculation, and our rules for which values count, were refined after results on those cases had been seen, though nothing was fitted to them."}, "values": {"host_band_gap_eV": 2.31, "stable_charges": [1, 0], "transition_levels": [{"charges": "+1/0", "above_valence_band_eV": 2.08, "below_conduction_band_eV": 0.22}], "capture_of_a_carrier": {"charge_before": 0, "captures": "hole", "zero_phonon_line_eV": 2.08, "relaxation_energy_eV": 0.41, "mean_phonon_energy_meV": null, "huang_rhys_factor": null, "classical_barrier_to_nonradiative_capture_eV": null, "emission_peak_if_radiative_eV": 1.67, "emission_width_at_300_K_eV": null}}}, "DD-RSH-CAM": {"method": {"name": "DD-RSH-CAM supercell at one k-point, with the atoms relaxed from where r²SCAN left them after a search in PBEsol, and also from where the other hybrid did, and corrected for its size, with r²SCAN's changes of energy in a larger supercell of 96 atoms", "program": "Our DFT code, after the semilocal runs in VASP 6.6.1, with our own scripts for the search, the relaxations and the size correction", "known_error": "As it's run here, against 9 measured levels of interstitials (all in Si or Ge), this method was 0.23 eV off on average, or 20% of the gap (54% at worst), and mostly too high, where guessing mid-gap is 26% off. Any that it didn't find in the gap (2) count as at its edge. That missed our pass mark, since it lacked over a fifth of the levels. It gave no value for 1 more. The tests of the method as it's run here weren't blind: the calculation, and our rules for which values count, were refined after results on those cases had been seen, though nothing was fitted to them."}, "values": {"host_band_gap_eV": 2.46, "stable_charges": [2, 1, 0], "further_charges_may_be_stable": true, "transition_levels": [{"charges": "+2/+1", "above_valence_band_eV": 0.79, "below_conduction_band_eV": 1.67}, {"charges": "+1/0", "above_valence_band_eV": null, "below_conduction_band_eV": null}], "capture_of_a_carrier": {"charge_before": 2, "captures": "electron", "zero_phonon_line_eV": 1.67, "relaxation_energy_eV": 0.49, "mean_phonon_energy_meV": null, "huang_rhys_factor": null, "classical_barrier_to_nonradiative_capture_eV": null, "emission_peak_if_radiative_eV": 1.19, "emission_width_at_300_K_eV": null}}}}, "agreement": "The functionals r²SCAN, HSE06 and DD-RSH-CAM agree that this defect can turn positive (a donor level), but not on whether it can also turn negative (an acceptor level): in r²SCAN it is stable at a charge of +1, 0 and −1; in HSE06 at +1 and 0; in DD-RSH-CAM at +2, +1 and 0. A level counts here however deep it is, and needn't dope the crystal. Further charges may be stable in DD-RSH-CAM. The one level that can be compared is (+1/0): r²SCAN and HSE06 put it 74% and 90% of the way up their gaps, and differ by 16% of the gap. Levels that aren't settled in DD-RSH-CAM are left out of this comparison, and may differ more. These results aren't independent: the hybrids start from r²SCAN's structures and spins, or from each other's, and try no other charge, and r²SCAN takes HSE06's band edges. At a charge of −1 their spins differ, with a net moment of 0 μB in r²SCAN, 0 μB in HSE06 and 2 μB in DD-RSH-CAM.", "formation_energy_from_the_elements_in_mid_gap": {"about": "The guest comes from its element at 0 K, and any atom that it replaces returns to its own, so no compound limits their chemical potentials. The Fermi level is in the middle of HSE06's gap, and each method has its own lowest charge there. The elements have r²SCAN's structures and magnetic orders in each method, but for weak moments and moves worth under 0.05 eV, and any change that r²SCAN found in a larger supercell is added in each. Unless it's noted otherwise, the r²SCAN and rev-vdW-DF2 values are VASP's, shifted by our DFT code's difference from it on single points in r²SCAN. The HSE06 value comes from the same code and supercells as its levels, with no dispersion forces. The rev-vdW-DF2 value comes from single points in VASP on r²SCAN's structures and spins, at each charge within 0.5 eV of the lowest in r²SCAN. HSE06's and rev-vdW-DF2's formation energies haven't been checked against measurements. HSE06's value rests on elemental Co, and a hybrid is poorly suited to a magnetic metal.", "r²SCAN": {"program": "VASP, shifted towards our DFT code", "charge": 1, "energy_eV": 1.48}, "HSE06": {"program": "our DFT code", "charge": 1, "energy_eV": 0.8, "by_charge_with_fermi_level_at_valence_band_top_eV": {"+1": -0.35, "0": 1.73}}, "rev-vdW-DF2": {"program": "VASP, shifted towards our DFT code", "charge": 1, "energy_eV": 1.91}, "agreement": {"on_the_sign": "they agree", "spread_eV": 1.11, "spread_as_percent_of_the_mean_size": 79}}, "explaining_quantities": {"about": "These are for the first supercell, and the charges that came out stable, except those whose energy is only an estimate. Each functional relaxes from the last one's structure, and stops once it's predicted to gain under 8 meV more (16 in r²SCAN, after its first step), so distances may be a few hundredths of an Å off its own minimum, or still the last one's. One k-point can split bonds that should be equal, by as much as 6% for a soft centre in a narrow gap, and so a splitting of that size doesn't show a real distortion. A guest's move off its site may be false too. Orbitals are Kohn–Sham ones at the supercell's one k-point, which misses the band edges, and count from that functional's own valence-band top with no correction for the cell's charge, so they aren't transition levels. The nearest atoms needn't all be bonded.", "host_band_edges_on_r²SCAN's_structure_with_the_mean_potentials_aligned": {"r²SCAN": {"valence_band_top_eV": 0.0, "conduction_band_bottom_eV": 1.94}, "HSE06": {"valence_band_top_eV": -0.29, "conduction_band_bottom_eV": 2.02}}, "host_static_permittivity_in_r²SCAN_principal_values": [10.0, 10.0, 10.0], "r²SCAN": {"moments_and_shares": "within VASP's atomic spheres", "by_charge": {"+1": {"nearest_atoms_Å": {"Al": [2.47, 2.5, 2.52], "Ga": [2.48], "P": [2.67, 2.69, 2.7, 2.72, 2.73, 2.73]}, "largest_move_of_a_host_atom_Å": 0.13, "the_cell's_moment_μB": 2, "moment_on_the_guest_μB": 1.77, "highest_filled_orbital": {"eV": -0.23, "percent_on_the_guest": 73}, "lowest_empty_orbital": {"eV": 2.09, "percent_on_the_guest": 28}}, "0": {"nearest_atoms_Å": {"P": [2.37, 2.37, 2.38, 2.4], "Al": [2.7, 2.71, 2.75, 2.76, 2.76, 2.77]}, "largest_move_of_a_host_atom_Å": 0.05, "the_cell's_moment_μB": 1, "moment_on_the_guest_μB": 1.1, "highest_filled_orbital": {"eV": 1.22, "percent_on_the_guest": 82}, "lowest_empty_orbital": {"eV": 1.77, "percent_on_the_guest": 82}}, "-1": {"no_atom_moved_in_this_functional": true, "nearest_atoms_Å": {"P": [2.36, 2.37, 2.4, 2.42], "Al": [2.63, 2.67, 2.7, 2.7, 2.71, 2.77]}, "largest_move_of_a_host_atom_Å": 0.05, "the_cell's_moment_μB": 0, "highest_filled_orbital": {"eV": 1.25, "percent_on_the_guest": 83}, "lowest_empty_orbital": {"eV": 2.38, "percent_on_the_guest": 27}}}}, "HSE06": {"moments_and_shares": "Hirshfeld's and Voronoi's, in our DFT code", "by_charge": {"+1": {"nearest_atoms_Å": {"Al": [2.49, 2.51, 2.53], "Ga": [2.5], "P": [2.68, 2.69, 2.69, 2.71, 2.72, 2.72]}, "largest_move_of_a_host_atom_Å": 0.14, "the_cell's_moment_μB": 2, "moment_on_the_guest_μB": 1.81, "highest_filled_orbital": {"eV": -0.46, "percent_on_the_guest": 7}, "lowest_empty_orbital": {"eV": 2.52, "percent_on_the_guest": 9}}, "0": {"nearest_atoms_Å": {"P": [2.39, 2.39, 2.39, 2.41], "Al": [2.69, 2.71, 2.75, 2.76, 2.76, 2.77]}, "largest_move_of_a_host_atom_Å": 0.06, "the_cell's_moment_μB": 1, "moment_on_the_guest_μB": 1.15, "highest_filled_orbital": {"eV": 1.17, "percent_on_the_guest": 56}, "lowest_empty_orbital": {"eV": 2.7, "percent_on_the_guest": 6}}}}, "DD-RSH-CAM": {"moments_and_shares": "Hirshfeld's and Voronoi's, in our DFT code", "by_charge": {"+2": {"nearest_atoms_Å": {"P": [2.4, 2.4, 2.41, 2.41], "Al": [2.83, 2.84, 2.85, 2.85, 2.85, 2.85]}, "largest_move_of_a_host_atom_Å": 0.13, "the_cell's_moment_μB": 3, "moment_on_the_guest_μB": 2.68, "highest_filled_orbital": {"eV": -0.63, "percent_on_the_guest": 1}, "lowest_empty_orbital": {"eV": 2.41, "percent_on_the_guest": 20}}, "+1": {"nearest_atoms_Å": {"Al": [2.49, 2.51, 2.53], "Ga": [2.51], "P": [2.69, 2.7, 2.7, 2.72, 2.72, 2.73]}, "largest_move_of_a_host_atom_Å": 0.15, "the_cell's_moment_μB": 2, "moment_on_the_guest_μB": 1.94, "highest_filled_orbital": {"eV": -0.53, "percent_on_the_guest": 2}, "lowest_empty_orbital": {"eV": 2.71, "percent_on_the_guest": 8}}}}}, "structure": {"host": {"relaxed_in": "r²SCAN", "relaxed_by": "our DFT code", "cell": {"a": 5.473}, "sites": [["Ga", "1a", 0, 0, 0], ["Al", "3c", 0, 0.5, 0.5], ["P", "4e", 0.2502, 0.2502, 0.2502]], "starting_structure": "an ordered model of a disordered alloy, made by putting other elements into a structure from the Materials Project or the Crystallography Open Database and relaxing it with the learned potential PET-OMat"}, "defect_in_r²SCAN": {"supercell_vectors_Å": [[-5.473, -5.473, 5.473], [-5.473, 5.473, 5.473], [-5.473, 0.0, -10.945]], "the_16_nearest_atoms_from_the_guest_by_charge_Å": {"+1": [["Al", 1.4, -1.43, -1.44], ["Ga", 1.4, 1.45, 1.44], ["Al", -1.47, -1.42, 1.44], ["Al", -1.47, 1.45, -1.43], ["P", 2.67, -0.01, -0.01], ["P", -0.04, -2.68, 0.0], ["P", -0.05, 0.0, -2.7], ["P", -0.03, 0.0, 2.72], ["P", -0.04, 2.73, 0.0], ["P", -2.73, 0.0, -0.01], ["Al", 4.06, -1.37, 1.37], ["Al", 4.07, 1.37, -1.36], ["Ga", 1.34, -4.08, 1.38], ["Ga", 1.32, 1.37, -4.1], ["Al", -1.41, -4.07, -1.38], ["Al", 1.35, -1.37, 4.1]], "0": [["P", -1.39, 1.37, 1.35], ["P", 1.35, 1.38, -1.39], ["P", 1.36, -1.37, 1.4], ["P", -1.4, -1.36, -1.39], ["Al", 2.7, 0.03, 0.02], ["Al", -0.04, -2.71, 0.01], ["Al", 0.0, 2.75, 0.0], ["Al", -0.03, 0.0, -2.76], ["Al", -0.01, 0.0, 2.76], ["Al", -2.77, -0.01, 0.0], ["P", 4.07, -1.35, -1.35], ["P", 1.34, -4.09, -1.35], ["P", 4.09, 1.38, 1.38], ["P", 1.35, -1.37, -4.1], ["P", -1.39, 4.11, -1.36], ["P", -1.39, -4.1, 1.37]], "-1": [["P", -1.37, -1.32, -1.39], ["P", 1.4, -1.32, 1.39], ["P", -1.35, 1.43, 1.37], ["P", 1.39, 1.44, -1.37], ["Al", 0.02, -2.63, -0.01], ["Al", -2.67, 0.06, 0.0], ["Al", 0.01, 0.06, -2.7], ["Al", 0.02, 0.06, 2.7], ["Al", 2.71, 0.06, 0.01], ["Al", 0.02, 2.77, 0.0], ["P", -1.34, -4.03, 1.35], ["P", 1.38, -4.04, -1.35], ["P", -4.08, -1.29, 1.36], ["P", -1.35, -1.3, 4.1], ["P", 1.38, -1.29, -4.09], ["P", 4.11, -1.29, -1.36]]}}}, "notes": {"on all the methods": ["Charges from +4 to −1 were calculated, in a supercell of 48 atoms whose images lie 9.5 Å apart. There, at one mean-value k-point, away from Γ, VASP relaxed 156 defect structures with PBEsol, and then, with r²SCAN, the best at each charge that the defect held. A relaxation stops, often at its first step in the second functional, once it is predicted to gain under 4 meV more in the first or 8 meV in the second (16 after its first step), and that gain is counted. One that runs out of steps may have up to 50 meV left. The size correction (after Kumagai and Oba) uses a static permittivity of 10.0. Of the structures in PBEsol, 96 began from random places, at charges of +2, +1, 0 and −1. An earlier best structure at each such charge was also relaxed further in PBEsol, towards a tolerance of 0.2 meV. Where PBEsol left other forms near the best there, the lowest few were relaxed in r²SCAN too. Last, seven in PBEsol began from the best structure of a nearby charge, which led to a lower state at a charge of +3. That stage, with its finds carried to nearby charges, lowered the first supercell's own state by 0.13 eV at +3 and 0.18 eV at +1. Since the first supercell's size can decide between close structures, one more of them, at a charge of 0, was relaxed in r²SCAN in a larger one too. No clearly lower state came of that.", "Only its likeliest places and some random ones were calculated, so a lower one may have been missed.", "A guest that takes a host atom's site, and leaves that atom between the others, can count as this defect too, but the search often misses such forms. The values aren't compared with those of the two as separate defects, which may cost less.", "Only the nearest neighbours are listed, so longer bonds may be left out.", "Every value leaves out spin–orbit coupling, which in r²SCAN narrows the host's gap by 0.02 eV (1%).", "The host was relaxed with its symmetry kept. On a coarser k-mesh that both codes took, VASP's gap with the supercell's PAW files differs from our DFT code's in HSE06 by +0.003 eV (+0.1%), and in DD-RSH-CAM by +0.009 eV (+0.4%).", "DD-RSH-CAM's share of exact exchange comes from the electronic permittivity in r²SCAN, and wasn't made self-consistent. Fitted to the screening in the random-phase approximation on r²SCAN's bands, its inverse range is 1.24 Å⁻¹.", "The search can still miss a lower structure. In 91 settled defects of a random sample, twelve further random starting structures at each charge that they held lowered the least energy at some Fermi level by over 0.1 eV in 11, in r²SCAN's first supercell. The median of those falls was 0.4 eV (17% of the gap), and the largest 1.9 eV. Counting unstable charges too, 27 of 424 states fell by over 0.1 eV. This record's search had one more round than was tested there, and how often that still misses a structure wasn't measured.", "At a charge of +3 and +1, the search's last stage replaced its earlier state, for a gain of under 0.5 eV. That earlier state could still be the lower in a larger supercell or a hybrid.", "To scale any error here, 0.1 eV is 4.3% of this crystal's gap in HSE06. The tests and other runs of ours that the methods' notes cite mostly used earlier builds of the programs."], "on r²SCAN": ["Aligned by the mean electrostatic potential, HSE06's valence-band top lies 0.29 eV below r²SCAN's, and its conduction-band bottom 0.08 eV above r²SCAN's, whose gap is 1.94 eV with the supercell's settings. Unless it is said below, a deep level stays put while those edges move, so its depth changes by that edge's shift.", "With r²SCAN, VASP also relaxed the states that are stable or nearly so in a larger supercell, of 96 atoms whose images lie 13.4 Å apart, and corrected them likewise. That changed their energies by −0.04 eV at +2, +0.01 eV at +1, 0.00 eV at 0 and +0.04 eV at −1. The results include those changes, while the structures and the relaxation that follows a capture are the first cell's. Any other charge takes the change of the nearest one that was repeated. Counting from the valence-band top, the first cell alone gave (+1/0) at 1.71 eV; (0/−1) at 1.97 eV.", "At a charge of +1, with two unpaired electrons and 92% of the atoms' spin on one Co, it has 3 Al at 2.47 to 2.52 Å, 1 Ga at 2.48 Å and 6 P at 2.67 to 2.73 Å. At a charge of 0, with one unpaired electron and 91% of the atoms' spin on one Co, it has 4 P at 2.37 to 2.40 Å and 6 Al at 2.70 to 2.77 Å. At a charge of −1, it has 4 P at 2.36 to 2.42 Å and 6 Al at 2.63 to 2.77 Å.", "These energies put the crystal 3 meV per atom above its competing phases of other formulas, which is within the functional's error, so it is taken as level with them, which narrows the chemical potentials' range or fixes them. From its element at 0 K, whatever else that would form, it costs 0.34 eV less.", "At a charge of 0 the defect can capture a hole from the valence-band top, which frees 1.69 eV. The atoms then rearrange, by 18.0 amu^½ Å in mass-weighted distance, and give 0.34 eV to phonons, so the emission peaks at 1.36 eV. Of that relaxation, 0.05 eV is the correction for the cell's size, mostly for the ions' polarisation beyond it. The motion and its forces are only those within the cell. An atom moves by 1.5 Å or more, even to the nearest copy of the final structure. Any error in HSE06's gap passes into these energies. So this capture's relaxation probably includes a step from one well to another, which one pair of parabolas doesn't describe, and no phonon energy, Huang–Rhys factor, barrier or width is given. This isn't the light of a transition within Co's own d or f shells, which wasn't calculated. In our tests of an earlier version of this method in GaN, emission peaks were 0.15 to 0.9 eV too low, or 4 to 26% of its gap.", "Where Co has a partly filled d or f shell, its levels are less sure, since r²SCAN misplaces such a shell.", "With the Fermi level at the valence-band top, the formation energy is 2.39 eV at a charge of +4. By these runs that charge is never stable, and in a larger cell the defect may not keep it.", "The size correction reaches 1.9 eV in the first supercell, so the energy at a charge of +3 is less sure.", "The chemical potentials rest on energies at 0 K in r²SCAN, by our DFT code, of the elements, the host and any competing phases, each relaxed within its symmetry and searched for lower magnetic states in small cells. Those phases were picked from lists of known and predicted crystals by earlier calculations and learned potentials' estimates, so one may have been missed. Unmeasured cells that seem to be only the host with a little of the guest weren't counted."], "on HSE06": ["Our DFT code then relaxed the perfect cell and six of the defect's structures in HSE06, on the same lattice. The perfect cell's atoms hardly moved. The valence-band top and the gap of 2.31 eV are HSE06's by our DFT code for the crystal's own cell, whose atoms were relaxed likewise, but on a k-mesh and with its symmetry kept. That hardly changed the gap.", "At each structure's end our DFT code searched for a lower electronic state, with the net spin free. The atoms were held in that search, so it can miss a state that is lower only once they have moved. For the states that count it found none more than 0.03 eV lower.", "With r²SCAN, VASP also relaxed the states that are stable or nearly so in a larger supercell, of 96 atoms whose images lie 13.4 Å apart, and corrected them likewise. That changed their energies by −0.04 eV at +2, +0.01 eV at +1, 0.00 eV at 0 and +0.04 eV at −1. HSE06 wasn't run in that cell, and its energies at those charges are given the same changes. Any other charge takes the change of the nearest one that was repeated.", "As the Fermi level rises through the gap, the defect's charge goes from +1 to 0. (+1/0) lies 2.08 eV above the valence-band top and 0.22 eV below the conduction-band bottom. No negative state was found to be stable in the gap (though the crossing (0/−1) lies only 0.26 eV inside the conduction band).", "Counting from the valence-band top, the study from r²SCAN's energies, in the same gap, has (+1/0) at 1.69 eV; (0/−1) at 2.01 eV.", "At a charge of +1, with two unpaired electrons and 90% of the atoms' spin on one Co, it has 3 Al at 2.49 to 2.53 Å, 1 Ga at 2.50 Å and 6 P at 2.68 to 2.72 Å. At a charge of 0, with one unpaired electron and 85% of the atoms' spin on one Co, it has 4 P at 2.39 Å and 6 Al at 2.69 to 2.77 Å.", "The defect's own relaxation in HSE06 gained 0.04 eV at +4, 0.01 eV at +3, 0.03 eV at +2, 0.01 eV at +1, 0.01 eV at 0 and 0.00 eV at −1.", "At a charge of 0 the defect can capture a hole from the valence-band top, which frees 2.08 eV. The atoms then rearrange, by 18.0 amu^½ Å in mass-weighted distance, and give 0.41 eV to phonons, so the emission peaks at 1.67 eV. Of that relaxation, 0.05 eV is the correction for the cell's size, mostly for the ions' polarisation beyond it. The motion and its forces are only those within the cell. An atom moves by 1.5 Å or more, even to the nearest copy of the final structure. Any error in HSE06's gap passes into these energies. So this capture's relaxation probably includes a step from one well to another, which one pair of parabolas doesn't describe, and no phonon energy, Huang–Rhys factor, barrier or width is given. This isn't the light of a transition within Co's own d or f shells, which wasn't calculated. This hybrid's light, as it's calculated here, wasn't checked against measurement.", "Where Co has a partly filled d or f shell, its levels are less sure, since its starting structures and spins come from semilocal functionals, and a hybrid too can misplace such a shell."], "on DD-RSH-CAM": ["Our DFT code then relaxed the perfect cell and seven of the defect's structures in DD-RSH-CAM, on the same lattice. The perfect cell's atoms moved by up to 0.01 Å, which gained 0.01 eV, and the defect's structures were given the same moves beforehand. The valence-band top and the gap of 2.46 eV are DD-RSH-CAM's by our DFT code for the crystal's own cell, whose atoms were relaxed likewise, but on a k-mesh and with its symmetry kept. That widened the gap by 0.01 eV. DD-RSH-CAM's share of exact exchange falls from 100% at short range to 13% at long range, which is the inverse of the crystal's electronic permittivity, and is half way between at 0.4 Å.", "At each structure's end our DFT code searched for a lower electronic state, with the net spin free. The atoms were held in that search, so it can miss a state that is lower only once they have moved. At a charge of −1 the state that counts is that search's, with two unpaired electrons, and lies 1.74 eV below the state with no net spin from which the search began, which is part of its gain on relaxing.", "At a charge of −1 the defect was also relaxed from the structure and spin that it has in HSE06, which gave no clearly lower state that it holds tightly.", "With r²SCAN, VASP also relaxed the states that are stable or nearly so in a larger supercell, of 96 atoms whose images lie 13.4 Å apart, and corrected them likewise. That changed their energies by −0.04 eV at +2, +0.01 eV at +1, 0.00 eV at 0 and +0.04 eV at −1. DD-RSH-CAM wasn't run in that cell, and its energies at those charges are given the same changes. Any other charge takes the change of the nearest one that was repeated.", "As the Fermi level rises through the gap, the defect's charge goes from +2 to +1, then 0. (+2/+1) lies 0.79 eV above the valence-band top and 1.67 eV below the conduction-band bottom. (+1/0) isn't settled: at a charge of 0, a further electron may well be held like the one before it, but this method can't show by how much. It isn't known whether the defect can turn negative.", "Counting from the valence-band top, the study from r²SCAN's energies, in HSE06's gap of 2.3 eV, has (+1/0) at 1.69 eV; (0/−1) at 2.01 eV. That puts (+1/0) 0.61 eV and (0/−1) 0.30 eV below HSE06's conduction-band bottom.", "At a charge of +2, with three unpaired electrons and 89% of the atoms' spin on one Co, it has 4 P at 2.41 Å and 6 Al at 2.85 Å. At a charge of +1, with two unpaired electrons and 96% of the atoms' spin on one Co, it has 3 Al at 2.49 to 2.53 Å, 1 Ga at 2.51 Å and 6 P at 2.69 to 2.73 Å.", "In DD-RSH-CAM some of the charge is in a band at a charge of +4 and +3, so those are left out.", "The defect's own relaxation in DD-RSH-CAM gained 0.11 eV at +2, 0.02 eV at +1, 0.16 eV at 0 and 1.87 eV at −1.", "At a charge of +2 the defect can capture an electron from the conduction-band bottom, which frees 1.67 eV. The atoms then rearrange, by 18.2 amu^½ Å in mass-weighted distance, and give 0.49 eV to phonons, so the emission peaks at 1.19 eV. Of that relaxation, 0.06 eV is the correction for the cell's size, mostly for the ions' polarisation beyond it. The motion and its forces are only those within the cell. An atom moves by 1.5 Å or more, even to the nearest copy of the final structure. Any error in DD-RSH-CAM's gap passes into these energies. So this capture's relaxation probably includes a step from one well to another, which one pair of parabolas doesn't describe, and no phonon energy, Huang–Rhys factor, barrier or width is given. This isn't the light of a transition within Co's own d or f shells, which wasn't calculated. This hybrid's light, as it's calculated here, wasn't checked against measurement.", "Where Co has a partly filled d or f shell, its levels are less sure, since its starting structures and spins come from semilocal functionals, and a hybrid too can misplace such a shell.", "These further numbers aren't settled. By DD-RSH-CAM's own states, at +4, +3, +2, +1, 0 and −1, (+1/0) lies 0.11 eV inside the conduction band. The energy of so spread an electron depends on the cell. At its one k-point, the perfect crystal's lowest empty level lies 0.46 eV above the conduction-band bottom, and the electron gains up to 0.24 eV by exchange with itself."]}, "run_times": ["HSE06 single point, with a search for lower states, in our DFT code, 2 runs (48 to 49 atoms): 295 to 628 s each on 8 vCPUs (AMD EPYC, Intel Xeon).", "HSE06 relaxation, with a search for lower states, in our DFT code, 8 runs (48 to 49 atoms): 138 to 2,282 s each on 8 vCPUs (AMD EPYC, Intel Xeon).", "HSE06 band edges of the host in our DFT code, 2 runs (8 atoms): 9 to 33 s each on 16 vCPUs (AMD EPYC, Intel Xeon).", "HSE06 relaxation of the host's own cell in our DFT code (8 atoms): 13 s on 8 vCPUs (AMD EPYC).", "DD-RSH-CAM single point, with a search for lower states, in our DFT code, 2 runs (48 to 49 atoms): 145 to 2,377 s each on 8 vCPUs (AMD EPYC, Intel Xeon).", "DD-RSH-CAM relaxation, with a search for lower states, in our DFT code, 8 runs (48 to 49 atoms): 147 to 6,660 s each on 8 vCPUs (AMD EPYC, Intel Xeon).", "DD-RSH-CAM band edges of the host in our DFT code, 2 runs (8 atoms): 9 to 14 s each on 16 vCPUs (AMD EPYC).", "DD-RSH-CAM relaxation of the host's own cell in our DFT code (8 atoms): 17 s on 8 vCPUs (AMD EPYC).", "HSE06 single point of a reference in our DFT code (2 atoms): 239 s on 8 vCPUs (AMD EPYC).", "r²SCAN single point, with a search for lower states, in our DFT code, 4 runs (48 to 49 atoms): 29 to 197 s each on 8 vCPUs (AMD EPYC, Intel Xeon).", "r²SCAN single point of a reference in our DFT code (2 atoms): 28 s on 8 vCPUs (AMD EPYC).", "G₀W₀ of the host in our DFT code (8 atoms): 8 s on 16 vCPUs (AMD EPYC).", "G₀W₀ of a doped supercell in our DFT code (49 atoms): 91 s on 16 vCPUs (Intel Xeon)."]}